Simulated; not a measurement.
{"formula": "KBaB5O9", "space_group": "P2_1/c", "property": "relaxed structure and ground state", "method": {"name": "PBE0", "program": "dft", "in_general": "The crystal is relaxed with density functional theory in a plane-wave PAW code, using PBE0, a hybrid functional with a quarter of exact exchange, with spin. DFT starts from a learned potential's guess (PET-MAD or PET-OMat) where that lies near the starting structure, and from the starting structure too where the guess goes far. A few collinear magnetic orders are tried wherever a moment survives, and the relaxation keeps the starting symmetry unless such an order lowers it. All this is at 0 K, for perfectly ordered crystals, without zero-point energy, spin–orbit coupling, a Hubbard U or long-range dispersion forces. Here r²SCAN relaxes each crystal first and searches its magnetic orders. PBE0 then relaxes it again on a coarser k-mesh, and its energy is corrected to the usual mesh by the change that r²SCAN shows between the two. In HSE06, where we tested it, that leaves an error of about 2 meV per atom in an insulator, and up to 20 in a metal. Where both functionals give a crystal no moments and a gap of over 0.15 eV, and r²SCAN shows that the coarser mesh displaces its structure, that is corrected in the same way."}, "structure": {"cell": {"a": 6.69, "b": 14.586, "c": 8.584, "beta": 104.54}, "sites": [["K", "4e", 0.0314, 0.0848, 0.3344], ["Ba", "4e", 0.4099, 0.7312, 0.4531], ["B", "4e", 0.0449, 0.1568, 0.8534], ["B", "4e", 0.0842, 0.2419, 0.6108], ["B", "4e", 0.2962, 0.5636, 0.7277], ["B", "4e", 0.3316, 0.1159, 0.7274], ["B", "4e", 0.4241, 0.5474, 0.1849], ["O", "4e", 0.006, 0.19, 0.005], ["O", "4e", 0.0156, 0.7307, 0.7696], ["O", "4e", 0.0914, 0.5773, 0.6981], ["O", "4e", 0.2453, 0.1864, 0.5997], ["O", "4e", 0.2588, 0.1333, 0.8686], ["O", "4e", 0.2857, 0.0251, 0.6586], ["O", "4e", 0.3673, 0.6349, 0.1655], ["O", "4e", 0.3657, 0.0246, 0.2625], ["O", "4e", 0.4379, 0.6325, 0.7293]], "relaxed_in": "PBE0", "starting_structure": "a measured one from the Crystallography Open Database", "before_relaxation": {"space_group": "P2_1/c", "cell": {"a": 6.668, "b": 14.511, "c": 8.419, "beta": 105.09}, "sites": [["K", "4e", 0.0321, 0.0855, 0.3367], ["Ba", "4e", 0.4094, 0.7298, 0.4426], ["B", "4e", 0.044, 0.1542, 0.8642], ["B", "4e", 0.084, 0.2439, 0.6209], ["B", "4e", 0.295, 0.5611, 0.7278], ["B", "4e", 0.335, 0.1143, 0.7321], ["B", "4e", 0.42, 0.5474, 0.1748], ["O", "4e", 0.0111, 0.1848, 0.0195], ["O", "4e", 0.0153, 0.7304, 0.7581], ["O", "4e", 0.0897, 0.5746, 0.6933], ["O", "4e", 0.2464, 0.1877, 0.6057], ["O", "4e", 0.2609, 0.1304, 0.878], ["O", "4e", 0.2828, 0.0259, 0.6571], ["O", "4e", 0.362, 0.6354, 0.1487], ["O", "4e", 0.3672, 0.0254, 0.271], ["O", "4e", 0.4356, 0.6317, 0.7207]]}}, "values": {"volume_Å3_per_atom": 12.67, "density_g_per_cm3": 3.07, "formation_energy_eV_per_atom": -2.663, "band_gap_eV": 7.45, "least_direct_gap_eV": 7.48, "magnetic_order": "none"}, "measured": ["Measured at an unlisted temperature: a = 6.668 Å, b = 14.511 Å, c = 8.419 Å and β = 105.09° (Mutailipu et al., Inorganic Chemistry, 2016; COD 4348978). The relaxed volume is 3.1% larger. In the measured cell, the relaxed fractional coordinates put every atom within 0.14 Å of its measured place."], "notes_on_the_results": {"notes": ["Relaxed KBaB₅O₉: space group P2_1/c, 64 atoms in the primitive cell, 12.67 Å³ per atom, 3.07 g/cm³", "Neighbours: K has 8 O at 2.62 to 3.18 Å [1 more O at 3.62 Å]. Ba has 8 O at 2.73 to 2.96 Å [distorted BaO₈ hexagonal bipyramid]. B1 and B4 have 4 O at 1.44 to 1.51 Å. B2, B3 and B5 have 3 O at 1.33 to 1.40 Å. O1 has 2 B at 1.36 and 1.47 Å (135° apart), 1 Ba at 2.96 Å and 1 K at 3.18 Å. O2 and O4 have 2 B at 1.37 to 1.51 Å (121° apart), 1 Ba at 2.74 to 2.77 Å and 1 K at 2.79 to 2.83 Å. O3 and O8 have 2 B at 1.34 to 1.47 Å (123 to 134° apart) and 1 K at 2.62 to 2.71 Å. O5 has 2 B at 1.44 and 1.45 Å (120° apart) and 1 Ba at 2.76 Å. O6 has 2 B at 1.39 and 1.45 Å (124° apart) and 2 K at 2.67 and 3.00 Å. O7 has 1 B at 1.33 Å, 2 Ba at 2.73 and 2.79 Å and 1 K at 2.77 Å. O9 has 2 B at 1.38 and 1.51 Å (123° apart) and 2 Ba at 2.74 and 2.80 Å. The shortest K–B distance is 3.06 Å, Ba–B 3.24 Å, K–K 3.87 Å and K–Ba 3.96 Å.", "Formation energy: −2.663 eV per atom, from bcc K (space group Im-3m), bcc Ba (space group Im-3m), α-rhombohedral B (space group R-3m) and O₂ molecules.", "Magnetism: no moments.", "r²SCAN had relaxed the crystal to 12.46 Å³ per atom.", "Band gap (PBE0): 7.45 eV, indirect, from a point near k = (0.25, 0, 0.25) to Γ. The least direct gap is 7.48 eV, at Γ. On this structure r²SCAN's gap is 5.50 eV, and its least direct gap is 5.54 eV. Here k is in the reciprocal axes of the conventional cell."]}, "run_times": {"this_calculation": ["The learned potential PET-MAD, first guess at the structure, which DFT may not use (64 atoms): 30 s on 4 vCPUs (AMD EPYC).", "r²SCAN single point, 3 runs (64 atoms): from 20 s (48 k-points) to 68 s (12 k-points, spin-polarised) on 16 vCPUs, summing to 1.8 min.", "r²SCAN single point (64 atoms, 6 k-points): 14 s on 4 vCPUs (AMD EPYC).", "r²SCAN relaxation (64 atoms, 12 k-points, 7 steps): 27 s on 16 vCPUs (AMD EPYC).", "PBE0 relaxation (64 atoms, 6 k-points, 8 steps): 2.0 min on 32 vCPUs (AMD EPYC).", "r²SCAN single point with band energies, 2 runs (64 atoms, 12 k-points): 29 s (bands at 47 k-points) and 56 s (bands at 15 k-points) on 16 vCPUs.", "PBE0 single point with band energies (64 atoms, 8 k-points, bands at 1 k-point): 50 s on 32 vCPUs (AMD EPYC).", "Together these used 2.6 vCPU-hours."]}}